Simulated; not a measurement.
{"formula": "HfCrFe", "space_group": "Imma", "property": "orbital make-up of the electronic states", "method": {"name": "r²SCAN, with Löwdin's projections of the states", "program": "our DFT code", "known_error": "In our tests on 61 crystals, our DFT code and VASP agreed within 0.05 eV on a centre and 1 point on a share nine times in ten, but another choice of orbitals often changes a share by 10 to 60% of itself, and typically moves a centre by 0.1 eV, or by 0.3 for an early metal's d and 0.7 for a metal's p."}, "notes": ["Our DFT code projects the states on free atoms' orbitals, made orthogonal by Löwdin's method, and our own script averages over energy, so counts and shares are approximate.", "A shell's centre is the mean energy of the middle 80% of its filled states, over all its element's atoms, and its marks are the means around their 10% and 90% points. Its count includes its share of the bonds, so a formally empty shell has one too.", "Energies are from the Fermi level, and states are counted down to −12 eV, or −17 for Hf 5d and Cr 3d. A shell may have gaps between its marks, so its centre is a mean and needn't be a level. Weight in a distant band can pull a mark far out, and the centre too.", "Densities of states are of both spins, and are converged to about 5%, except beside narrow peaks and in dips. Those at the Fermi level are averaged over about 0.1 eV, so beside a steep edge they take in its tail.", "The rest of the states lies in shells that aren't named, such as most elements' outer s, or in no orbital, as between the atoms. Most metals' empty p shells aren't projected on, so their neighbours' counts and shares take in part of that weight.", "These states are calculated without spin–orbit coupling, which would split Hf 5d.", "The remaining notes are on the crystal's structure and ground state.", "r²SCAN puts the magnetic metals Cr, Fe and Co too low in energy beside many of their compounds, so one that has been made can seem unstable, most of all where that element is among its competing phases.", "A non-collinear magnetic order, of which none was calculated, may be lower.", "r²SCAN can give a metal moments that are too large, or that the real one lacks, and can choose the wrong order."], "caution": "The crystal's structure or ground state is in some doubt; see the notes after the results.", "structure": {"cell": {"a": 4.969, "b": 5.02, "c": 7.214}, "sites": [["Hf", "4e", 0, 0.25, 0.6254], ["Cr", "4c", 0.25, 0.25, 0.25], ["Fe", "4a", 0, 0, 0]], "relaxed_in": "r²SCAN", "starting_structure": "a calculated one from the Alexandria database"}, "values": {"filled_shells": {"Hf 5d": {"electrons_per_atom": 3.1, "centre_eV": -2.13, "lower_mark_eV": -4.3, "upper_mark_eV": -0.6}, "Cr 3d": {"electrons_per_atom": 5.1, "centre_eV": -2.1, "lower_mark_eV": -3.9, "upper_mark_eV": -0.7}, "Fe 3d": {"electrons_per_atom": 6.7, "centre_eV": -2.58, "lower_mark_eV": -4.1, "upper_mark_eV": -0.9}}, "states_at_the_fermi_level_per_eV_per_atom": 0.66, "mean_states_per_eV_per_atom_in_ranges_from_the_fermi_level": {"−1.5 to 0 eV": 1.14, "−0.3 to 0 eV": 0.57, "0 to 0.3 eV": 0.75, "0 to 1.5 eV": 1.07}, "shares_at_the_fermi_level_percent": {"Cr 3d": 35, "Hf 5d": 27, "Fe 3d": 25, "the rest": 14}, "states_at_the_fermi_level_per_eV_per_atom_of_its_element": {"Hf 5d": 0.53, "Cr 3d": 0.69, "Fe 3d": 0.48}}, "ground_state": {"method": "r²SCAN", "program": "our DFT code", "energy_above_hull_meV_per_atom": 93, "magnetic_order": "ferrimagnetic"}, "notes_on_the_results": {"notes": ["Within 1.5 eV of the Fermi level the density of states, per eV and atom and averaged over about 0.1 eV, is highest (1.81) at −1.15 eV. Within 1.5 eV of the Fermi level it is lowest (0.54) at −0.25 eV.", "The remaining notes are on the crystal's structure and ground state.", "In its magnetic order, a distortion strains the crystal by up to 2.7%, which is averaged out in the structure that is given."]}, "run_times": {"this_property": ["Our DFT code, r²SCAN single point with density of states (6 atoms, 9×9×9 k-mesh, 16×16×16 k-mesh for the density of states, spin-polarised): 77 s on 16 vCPUs (AMD EPYC)."]}}